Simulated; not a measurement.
{"formula": "YFe5B2", "space_group": "Immm", "property": "magnetic moments under pressure", "method": {"name": "r²SCAN, from cells of slightly less and more volume with the shape and atoms relaxed, at 0 K", "program": "dft", "known_error": "In our tests of r²SCAN on three strongly magnetic metals, the net moment's fall with pressure was within 12% of the measured one in two of them, but three times too small in YFe₂, and in 29 crystals whose d ln m/d ln V was 1 or more, another meta-GGA found no magnetic order in half, and typically differed by a factor of two in the rest."}, "notes": ["The remaining notes are on the crystal's structure and ground state.", "r²SCAN puts the magnetic metals Cr, Fe and Co too low in energy beside many of their compounds, so one that has been made can seem unstable, most of all where that element is among its competing phases.", "r²SCAN can give a metal moments that are too large, or that the real one lacks, and can choose the wrong order."], "structure": {"cell": {"a": 3.275, "b": 6.608, "c": 8.703}, "sites": [["Y", "2a", 0, 0, 0], ["Fe", "2d", 0.5, 0, 0.5], ["Fe", "8l", 0, 0.1843, 0.3385], ["B", "4j", 0.5, 0, 0.2504]], "relaxed_in": "r²SCAN", "starting_structure": "a calculated one from the Alexandria database"}, "values": {"log_moment_slope_with_log_volume": 0.74, "hydrostatic_bulk_modulus_GPa": 167}, "ground_state": {"method": "r²SCAN", "program": "dft", "energy_above_hull_meV_per_atom": 27, "magnetic_order": "ferromagnetic"}, "notes_on_the_results": {"notes": ["With 2% less and more volume (steps of 0.02 in ln V), and the shape and atoms relaxed, in the same magnetic order, the pressure changes by +3.49 and −3.19 GPa, which is a bulk modulus of 167 GPa. Each 1% of volume changes a by 0.38%, b by 0.30% and c by 0.33%.", "The integral of the spin density's size, which is 1.69 μB per atom, changes by −1.50% when squeezed and by +1.47% when stretched, so d ln m/d ln V is 0.74. The net moment changes by −0.119 and +0.118 μB per formula unit."]}, "run_times": {"this_property": ["r²SCAN relaxation in a fixed cell, 6 runs (8 atoms, 1,152 k-points, spin-polarised): from 13 s (1 step) to 36 s (4 steps) on 16 vCPUs, summing to 2.5 min."]}}